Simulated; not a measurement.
{"formula": "Sc3FeAg", "space_group": "P2_1/m", "property": "magnetic moments under pressure", "method": {"name": "r²SCAN, from cells of slightly less and more volume with the shape and atoms relaxed, at 0 K", "program": "dft", "known_error": "In our tests of r²SCAN on three strongly magnetic metals, the net moment's fall with pressure was within 12% of the measured one in two of them, but three times too small in YFe₂, and in 29 crystals whose d ln m/d ln V was 1 or more, another meta-GGA found no magnetic order in half, and typically differed by a factor of two in the rest."}, "notes": ["The remaining notes are on the crystal's structure and ground state.", "r²SCAN puts the magnetic metals Cr, Fe and Co too low in energy beside many of their compounds, so one that has been made can seem unstable, most of all where that element is among its competing phases.", "r²SCAN can give a metal moments that are too large, or that the real one lacks, and can choose the wrong order."], "structure": {"cell": {"a": 7.938, "b": 3.377, "c": 8.059, "beta": 109.1}, "sites": [["Sc", "2e", 0.0849, 0.25, 0.3344], ["Sc", "2e", 0.2854, 0.25, 0.9405], ["Sc", "2e", 0.5736, 0.25, 0.6859], ["Fe", "2e", 0.9057, 0.25, 0.9281], ["Ag", "2e", 0.7212, 0.25, 0.3571]], "relaxed_in": "r²SCAN", "starting_structure": "a calculated one from the Alexandria database"}, "values": {"log_moment_slope_with_log_volume": 0.85, "hydrostatic_bulk_modulus_GPa": 71.4}, "ground_state": {"method": "r²SCAN", "program": "dft", "energy_above_hull_meV_per_atom": 84, "magnetic_order": "ferrimagnetic"}, "notes_on_the_results": {"notes": ["With 2% less and more volume (steps of 0.02 in ln V), and the shape and atoms relaxed, in the same magnetic order, the pressure changes by +1.48 and −1.37 GPa, which is a bulk modulus of 71.4 GPa. Each 1% of volume changes a by 0.28%, b by 0.44% and c by 0.28%, and the angles too.", "The integral of the spin density's size, which is 0.88 μB per atom, changes by −1.72% when squeezed and by +1.70% when stretched, so d ln m/d ln V is 0.85. The net moment changes by −0.027 and +0.021 μB per formula unit."]}, "run_times": {"this_property": ["r²SCAN relaxation in a fixed cell, 7 runs (10 atoms, 432 k-points, spin-polarised): from 50 s to 2.5 min (both of those: 4 steps) on 16 vCPUs, summing to 11 min."]}}